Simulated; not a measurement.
{"formula": "Tl2PdCl4", "space_group": "P4/mmm", "property": "lattice thermal conductivity", "of": {"temperature_K": 300}, "method": {"name": "the phonons' Boltzmann equation with three-phonon, four-phonon and isotope scattering, and wave-like tunnelling between branches, on forces from r²SCAN+rVV10", "program": "The DFT code, phono3py 4.13 and FourPhonon 1.3, with our own scripts for the force constants", "known_error": "In our test of r²SCAN near 300 K on 7 crystals with such strongly damped phonons, it was typically a factor of 1.4 from the measured value, and mostly too low."}, "notes": ["The conductivity is a mean over directions, for the perfect lattice as it is at 0 K, whether or not that survives to this temperature.", "The force constants were fitted to the forces in 98 randomly displaced supercells, with Born charges found by perturbation theory with r²SCAN.", "The strongest bonds set the cubic forces' share, which says little of a loosely held atom.", "The carriers' medians are weighted by the heat that each mode carries, and that of the free path needn't be the product of the other two. These medians follow whichever modes still carry the heat, so more scattering can raise them.", "Branches are counted from the lowest at each wavevector.", "The phonons' mesh has 1,377 wavevectors, and a listed mode's share of the heat is that of all its equivalent wavevectors together. The modes nearest Γ also stand for the longer waves that the mesh misses, so their shares, and those of the lowest frequencies, depend on the mesh. The four-phonon rates are sampled at random, so the lifetime and share of a mode that is scattered mostly that way can be far off.", "Tunnelling between branches is in the conductivity, and is left out of the shares of the heat and of the medians.", "Wavevectors q are in the reciprocal axes of the conventional cell.", "The vibrations are calculated without spin–orbit coupling, which can shift them with such heavy atoms."], "caution": "Some of these results are doubtful; see the notes after them.", "structure": {"cell": {"a": 7.081, "c": 4.136}, "sites": [["Tl", "2e", 0, 0.5, 0.5], ["Pd", "1a", 0, 0, 0], ["Cl", "4j", 0.2312, 0.2312, 0]], "relaxed_in": "r²SCAN+rVV10", "starting_structure": "a measured one from the Crystallography Open Database"}, "values": {"conductivity_W_per_m_K": 0.56, "conductivity_by_axis_W_per_m_K": {"a": 0.55, "b": 0.55, "c": 0.59}, "isotopically_pure_conductivity_W_per_m_K": 0.56, "conductivity_in_100_nm_grains_W_per_m_K": 0.46, "conductivity_by_axis_within_one_100_nm_grain_W_per_m_K": {"a": 0.45, "b": 0.45, "c": 0.49}, "frequency_below_which_heat_is_carried_in_100_nm_grains_cm-1": {"50%": 26, "90%": 95}, "percent_of_heat_by_the_lowest_three_branches_in_100_nm_grains": 68, "lattice_thermal_diffusivity_mm2_per_s": 0.42, "isochoric_heat_capacity_MJ_per_m3_K": 1.33, "heat_carriers": {"median_free_path_nm": 8.7, "median_speed_km_per_s": 1.2, "median_lifetime_ps": 6.6, "percent_of_heat_capacity_that_carries_half_the_heat": 1.2}, "frequency_below_which_heat_is_carried_cm-1": {"50%": 22, "90%": 70}, "percent_of_heat_by_frequency_cm-1": {"0 to 20": 43, "20 to 40": 35, "40 to 60": 9, "60 to 80": 3, "80 to 100": 1, "100 to 120": 2, "120 to 140": 0, "140 to 160": 1, "over 160": 4}, "percent_of_heat_by_branch": {"1": 26, "2": 19, "3": 30, "4": 5, "5": 4, "6": 3, "7 to 21": 13}, "modes_that_carry_the_most_heat": [{"branch": 3, "at": "q = (1/9, 0, 0)", "equivalent_wavevectors": 4, "frequency_cm-1": 13, "speed_km_per_s": 2.4, "lifetime_ps": 65, "percent_of_heat": 8.6}, {"branch": 1, "at": "q = (1/9, 0, 1/17)", "equivalent_wavevectors": 8, "frequency_cm-1": 8, "speed_km_per_s": 1.1, "lifetime_ps": 100, "percent_of_heat": 5.1}, {"branch": 3, "at": "q = (0, 0, 1/17)", "equivalent_wavevectors": 2, "frequency_cm-1": 11, "speed_km_per_s": 2.3, "lifetime_ps": 73, "percent_of_heat": 4.0}, {"branch": 2, "at": "q = (1/9, 1/9, 0)", "equivalent_wavevectors": 4, "frequency_cm-1": 11, "speed_km_per_s": 1.4, "lifetime_ps": 75, "percent_of_heat": 2.8}, {"branch": 3, "at": "q = (1/9, 1/9, 0)", "equivalent_wavevectors": 4, "frequency_cm-1": 17, "speed_km_per_s": 2.3, "lifetime_ps": 18, "percent_of_heat": 1.9}, {"branch": 3, "at": "q = (1/9, 0, 1/17)", "equivalent_wavevectors": 8, "frequency_cm-1": 17, "speed_km_per_s": 2.4, "lifetime_ps": 7.4, "percent_of_heat": 1.6}, {"branch": 3, "at": "q = (1/9, 1/9, 1/17)", "equivalent_wavevectors": 8, "frequency_cm-1": 21, "speed_km_per_s": 2.3, "lifetime_ps": 8.8, "percent_of_heat": 1.6}, {"branch": 2, "at": "q = (1/9, 0, 0)", "equivalent_wavevectors": 4, "frequency_cm-1": 7, "speed_km_per_s": 1.4, "lifetime_ps": 31, "percent_of_heat": 1.4}], "heat_capacity_weighted_anharmonic_linewidth_percent_of_frequency": 6.9, "cubic_forces_at_classical_thermal_displacements_percent_of_harmonic": 22, "four_phonon_percent_of_heat_carrying_phonons_scattering": 18, "tunnelling_percent_of_conductivity": 16}, "ground_state": {"method": "r²SCAN+rVV10", "program": "dft", "energy_above_hull_meV_per_atom": 11, "magnetic_order": "none"}, "notes_on_the_results": {"notes": ["The conductivity would be 20% higher without four-phonon scattering, and unchanged in the relaxation-time approximation.", "Our own correction for the longest sound waves, which phono3py's mesh samples poorly, gives 11% of the conductivity.", "The grains' walls are taken to scatter every phonon. The conductivity in grains includes 0.09 W/(m K) of tunnelling, which was calculated again with the walls' scattering added to the modes' widths. The values by axis within one grain include tunnelling.", "Tunnelling isn't calculated again for the mean values without four-phonon scattering and with one isotope of each element, but is held at 0.09 W/(m K).", "By the fitted force constants, the lowest optical mode at Γ is 39 cm⁻¹, moving the atoms mostly along c, with 100% of its kinetic energy on Tl; and the lowest mode of the waves that double the cell, at M, is 10 cm⁻¹, moving the atoms mostly perpendicular to c, with 88% of its kinetic energy on Tl and 12% on Cl. Under 40 cm⁻¹ the fit can be off by tens of cm⁻¹, and can hide a weak instability. A mode can be low because its atoms are heavy, so these shares needn't show which atom is held most loosely.", "At 300 K its phonons are strongly damped. Heat then also shifts their frequencies, which is left out, and can change the value by a third or more.", "A separate calculation of its harmonic spectrum, by frozen waves, found no imaginary mode at its own wavevectors.", "The remaining notes are on the crystal's structure and ground state.", "Its volume ends 6% smaller than in the measured structure from which it began, which is beyond the usual error.", "In our tests on compounds of Rh, Ir, Pd, Pt or Au with oxygen or a halogen, so narrow a gap in r²SCAN+rVV10 was typically 45 to 65% narrower than HSE06's, which may itself be too wide."]}, "run_times": {"this_property": ["Drawing of randomly displaced supercells: 1 s on 4 vCPUs (AMD EPYC).", "r²SCAN+rVV10 single point, 82 runs: from 7 s (28 atoms, 2×2×2 k-mesh) to 28 s (35 atoms, 3×3×3 k-mesh) on 16 vCPUs, summing to 15 min.", "r²SCAN+rVV10 single point, 20 runs: from 13 s (21 atoms, 2×2×2 k-mesh) to 21 s (35 atoms, 4 k-points) on 4 vCPUs (AMD EPYC), summing to 5.2 min.", "r²SCAN DFPT permittivity and Born charges with their ground state (7 atoms, 72 k-points, further k-points of its own for the field's response): 21 s on 4 vCPUs (AMD EPYC).", "phono3py and FourPhonon, phonon Boltzmann transport with three-phonon scattering and randomly sampled four-phonon processes, after a fit of force constants to given forces (7 atoms, 1,377 three-phonon q-points): 2.7 min on 16 vCPUs (AMD EPYC).", "Together these used 5.2 vCPU-hours."]}}